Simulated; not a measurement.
{"material": "I4₁md NbAs(101) on Fm-3m PmPo(100)", "family": "joints between two conductors", "design": {"substrate": "PmPo", "film": "NbAs", "fit": 1}, "method": "One abrupt interface between two stoichiometric slabs in vacuum, at 0 K, with the film strained to the substrate. Indices are on the axes of each space group's standard setting. Each crystal was relaxed beforehand in r²SCAN+rVV10 in VASP. The learned potential PET-MAD ranked its faces and endings, and with D3 chose the arrangement, and but for magnetic metals and some other magnets set the film's thinning and inner displacements and each slab's far face, which DFT holds as they are. r²SCAN+rVV10 in our DFT code (PAW, 480 eV, dipole correction) relaxed up to 6 Å on each side of the interface, and the same atoms of each slab alone, for up to three pairs of endings. The values are those of the pair with the highest work of separation less the cost of its two cuts, which is the potential's less what the bare slabs gain in DFT.", "check_against_measurements": {"summary": "The works were compared with published values for 30 pairs. The 6 pairs of solid elements, whose values rest on estimated surface energies, were 0.27 J/m² off (root mean square), but the 24 of a metal on a carbide, nitride or boride, mostly measured as liquid drops and then raised by 28% (the median by which the solid metals' calculated surface energies exceed their liquids' measured surface tensions), were 1.3 J/m² too high on average, and their differences hardly beat predicting none (1.15 against 1.26 J/m²). The work functions of 41 faces, nearly all of elements, were 0.31 eV off, and 0.11 eV too low on average. Works between other compounds, and the distance, are unchecked. About a fifth of the library was added after this comparison: most of its magnets, ordered alloys and semimetals, every crystal of over 24 atoms, and those with Pr, Nd or a noble gas.", "properties": {"work of separation": {"bar": "missed, with an error in a change of 1.18 J/m², against a bar of 0.45 and 1.44 for predicting no change", "least_change_taken_as_resolved": "1.45 J/m²"}, "contact potential": {"bar": "missed, with an error in a change of 0.41 eV, against a bar of 0.30 and 0.82 for predicting no change", "least_change_taken_as_resolved": "0.45 eV"}}}, "warnings": ["The 4f electrons of Pm are held in the core, as for a trivalent atom, by pslibrary's PAW files with an added f projector that was set by agreement with VASP.", "Nothing tests how far the two crystals would react in time, or whether this interface could be grown. Other faces, endings or oxygen contents can give very different values."], "caution": "Some of these results are doubtful; see the notes after them.", "substrate": {"formula": "PmPo", "space_group": "Fm-3m", "lattice_lengths_A": [6.436, 6.436, 6.436], "face": "(100)", "cells_in_the_ending": 1, "outer_planes_before_relaxing": "PmPo, PmPo at 3.2 Å", "on_the_relaxed_bare_face": "each element's outermost atom lies at a depth of 0.0 Å for Po and 0.8 Å for Pm", "bare_work_function_eV": 3.28}, "film": {"formula": "NbAs", "space_group": "I4_1md", "lattice_lengths_A": [3.454, 3.454, 11.718], "face": "(101)", "cells_in_the_ending": 1, "outer_planes_before_relaxing": "As, As at 0.8 Å, Nb at 1.4 Å, Nb at 2.2 Å", "on_the_relaxed_bare_face": "each element's outermost atom lies at a depth of 0.0 Å for As and 1.4 Å for Nb", "note": "The lattice lengths are the unstrained crystal's, and the bare levels the strained film's.", "bare_work_function_eV": 5.4}, "fit": "3 cells of NbAs(101) on 3 of PmPo(100), with [1-1-1] along [001], in 62.1 Å² and 72 atoms; the film is strained by +2.0% and −3.8% in the plane and +1.1% along its normal", "values": {"work_of_separation_J_per_m2": 2.0, "shortest_distance_across_A": 2.8, "contact_potential_eV": 2.12}, "standard_errors": {}, "definitions": {"work_of_separation_J_per_m2": "The energy to part the interface into two relaxed slabs, with the film still strained.", "shortest_distance_across_A": "The shortest distance between an atom of the substrate and one of the film.", "contact_potential_eV": "The film's work function less the substrate's, on the bare faces that join."}, "search": ["the learned potential PET-MAD, with D3's dispersion, relaxed 32 placings of 2 pairs of endings, and has a work of separation of 2.14 J/m² for this one", "PmPo ends, before relaxing and in one cell of its face, in PmPo, PmPo at 3.2 Å", "NbAs ends, before relaxing and in one cell of its face, in As, As at 0.8 Å, Nb at 1.4 Å, Nb at 2.2 Å", "the potential has no spin, and was given La in place of Pm"], "other_endings": ["in the same DFT with NbAs ending in As, Nb at 0.6 Å, Nb at 1.4 Å, As at 2.5 Å, which ranks 0.15 J/m² behind: contact potential +1.22 eV and work of separation 1.53 J/m², with a bare work function of 4.51 eV for NbAs and As–Pm nearest across (its joined cell's furthest atom, of Pm, moved 1.36 Å; less sure, for a rearranged joined cell)"], "bonding": "shortest distance across 2.80 Å (As–Pm, the film's atom first); contacts within 1.17 times their covalent radii and 0.7 Å of both atoms' shortest: As–Pm 12.9 per nm² at 2.80–3.29 Å, Nb–Pm 1.6 per nm² at 3.28 Å", "structure": {"cell_A": [[4.551, 4.551, 0.0], [-9.102, 4.551, 0.0], [0.0, 0.0, 38.4]], "symbols": "Pm Po Pm Po Pm Po Pm Po Pm Po Pm Po Pm Po Pm Po Pm Po Pm Po Pm Po Pm Po Nb Nb As As Nb Nb As As Nb Nb As As Nb Nb As As Nb Nb As As Nb Nb As As Nb Nb As As Nb Nb As As Nb Nb As As Nb Nb As As Nb Nb As As Nb Nb As As", "substrate_atoms": 24, "positions_from_the_learned_potential_A": [[-2.26, 6.83, 7.13], [-4.54, 4.55, 6.52], [-4.54, 4.55, 10.01], [-2.27, 6.83, 10.27], [-2.25, 6.82, 13.51], [-4.54, 4.55, 13.45], [-4.45, 4.44, 18.02], [-2.21, 6.78, 16.69], [-6.81, 6.83, 7.13], [-9.09, 4.55, 6.52], [-9.09, 4.55, 10.01], [-6.82, 6.83, 10.27], [-6.82, 6.81, 13.51], [-4.55, 9.09, 13.52], [-0.09, 0.06, 17.53], [-6.77, 6.72, 16.77], [-2.26, 2.28, 7.13], [0.01, 4.55, 6.52], [0.01, 4.55, 10.01], [-2.27, 2.28, 10.27], [-2.28, 2.27, 13.48], [0.01, 4.53, 13.46], [0.09, 4.5, 18.01], [-2.33, 2.32, 16.67], [-6.56, 4.21, 31.88], [-5.39, 6.96, 31.18], [-2.83, 6.41, 30.85], [-5.7, 4.89, 29.68], [-3.21, 8.14, 28.77], [-4.59, 3.55, 27.81], [-3.66, 5.96, 27.33], [-6.65, 4.37, 26.49], [-4.1, 7.66, 25.37], [-5.49, 3.05, 24.56], [-4.58, 5.46, 23.95], [-7.49, 3.91, 23.17], [-4.95, 7.25, 22.02], [-1.72, 7.14, 21.28], [-5.41, 5.03, 20.68], [-3.67, 7.91, 19.86], [1.02, 2.69, 31.88], [2.19, 5.44, 31.18], [0.2, 0.35, 30.85], [1.88, 3.38, 29.68], [-0.18, 2.07, 28.77], [-6.11, 6.58, 27.81], [3.92, 4.45, 27.33], [0.94, 2.85, 26.49], [-1.06, 1.59, 25.37], [-7.0, 6.09, 24.56], [2.99, 3.96, 23.95], [0.1, 2.36, 23.18], [-1.89, 1.17, 21.96], [-7.81, 5.64, 21.24], [2.19, 3.55, 20.46], [-0.62, 1.98, 19.79], [-0.5, 5.73, 31.88], [-3.88, 3.93, 31.18], [-1.31, 3.38, 30.85], [0.36, 6.41, 29.68], [-1.7, 5.11, 28.77], [1.47, 5.07, 27.81], [-2.15, 2.93, 27.33], [-0.58, 5.89, 26.49], [-2.58, 4.63, 25.37], [0.57, 4.57, 24.56], [-3.07, 2.42, 23.95], [-1.43, 5.42, 23.19], [-3.4, 4.15, 22.0], [-0.22, 4.1, 21.3], [-3.89, 1.98, 20.42], [-2.18, 4.95, 19.85]], "relaxed_positions_A": [[-2.26, 6.83, 7.13], [-4.54, 4.55, 6.52], [-4.54, 4.55, 10.01], [-2.27, 6.83, 10.27], [-2.23, 6.84, 13.49], [-4.52, 4.58, 13.39], [-4.3, 4.62, 17.95], [-2.06, 6.92, 16.62], [-6.81, 6.83, 7.13], [-9.09, 4.55, 6.52], [-9.09, 4.55, 10.01], [-6.82, 6.83, 10.27], [-6.8, 6.84, 13.49], [-4.52, 9.12, 13.46], [0.08, 0.2, 17.5], [-6.65, 6.86, 16.72], [-2.26, 2.28, 7.13], [0.01, 4.55, 6.52], [0.01, 4.55, 10.01], [-2.27, 2.28, 10.27], [-2.26, 2.29, 13.44], [0.03, 4.55, 13.4], [0.14, 4.51, 18.05], [-2.31, 2.34, 16.58], [-6.62, 4.16, 31.82], [-5.45, 6.9, 31.13], [-2.89, 6.36, 30.8], [-5.76, 4.84, 29.62], [-3.27, 8.09, 28.72], [-4.65, 3.49, 27.75], [-3.72, 5.91, 27.27], [-6.7, 4.32, 26.44], [-4.15, 7.61, 25.31], [-5.54, 3.01, 24.49], [-4.63, 5.43, 23.9], [-7.55, 3.85, 23.12], [-4.99, 7.18, 21.95], [-1.77, 7.11, 21.19], [-5.45, 4.99, 20.56], [-3.79, 7.82, 19.78], [0.96, 2.64, 31.82], [2.14, 5.39, 31.13], [0.15, 0.29, 30.8], [1.82, 3.32, 29.62], [-0.24, 2.02, 28.72], [-6.17, 6.53, 27.75], [3.86, 4.39, 27.27], [0.88, 2.8, 26.44], [-1.12, 1.54, 25.31], [-7.05, 6.04, 24.49], [2.94, 3.92, 23.89], [0.05, 2.31, 23.12], [-1.93, 1.12, 21.89], [-7.86, 5.57, 21.19], [2.11, 3.49, 20.47], [-0.66, 1.94, 19.71], [-0.55, 5.67, 31.82], [-3.93, 3.87, 31.13], [-1.37, 3.32, 30.8], [0.31, 6.35, 29.62], [-1.75, 5.05, 28.72], [1.42, 5.01, 27.75], [-2.2, 2.87, 27.27], [-0.63, 5.83, 26.44], [-2.64, 4.57, 25.31], [0.52, 4.53, 24.49], [-3.12, 2.39, 23.88], [-1.49, 5.39, 23.13], [-3.43, 4.12, 21.92], [-0.24, 4.08, 21.28], [-3.93, 1.95, 20.4], [-2.18, 4.93, 19.79]], "largest_force_eV_per_A": 0.034}, "notes_on_the_results": {"warnings": ["The joined cell has rearranged, moving an atom of Pm in PmPo by 1.4 Å, and another search could end elsewhere."]}, "run_times": ["structure search with the learned potential PET-MAD and D3 (72 atoms): 117 s on 16 vCPUs (AMD EPYC).", "r²SCAN+rVV10 relaxation of a slab in our DFT code, 3 runs (24 to 72 atoms): 113 to 1,013 s each on 16 vCPUs (AMD EPYC).", "r²SCAN+rVV10 single point of a slab in our DFT code, 3 runs (24 to 72 atoms): 44 to 1,118 s each on 16 vCPUs (AMD EPYC, Intel Xeon).", "r²SCAN+rVV10 relaxation of a slab in our DFT code, 2 runs (48 atoms): 54 to 76 s each on 16 vCPUs (AMD EPYC).", "r²SCAN+rVV10 single point of a slab in our DFT code, 2 runs (48 atoms): 44 to 51 s each on 16 vCPUs (AMD EPYC)."]}